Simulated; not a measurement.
{"series": "added I (3/4 for each (1×1) cell), on bare bcc (110) faces of the class: metal", "what_changes": "the material, and with it the slab's cell and thickness", "about": "These values are gathered from the members' own records, and the series may have further members that aren't given here. A pair of members is compared in the methods that have both. The methods disagree on it if two put it in opposite orders, each by more than any stated margin, and it's otherwise too close to tell if one is within that margin. Signs are counted likewise. A percentage is null where the mean size is within the margin. Agreement between methods doesn't show that they're right.", "quantities": [{"quantity": "the mean energy of 1/2 I₂(g) → I(surface), in eV", "methods_and_checks": ["r²SCAN+rVV10, on the lowest structures that a search on learned potentials and DFT's relaxations found. A mean or a change counts from the starting surface. RPBE and rev-vdW-DF2 are single points on the r²SCAN+rVV10 structures and lattice, and of those only rev-vdW-DF2 has dispersion. The cell keeps the untreated lattice, so a modified layer can be strained. Energies have no zero-point, thermal or spin–orbit terms, and none is a barrier. Against measurements, r²SCAN+rVV10 overbound atoms on metals by a mean 12% of their bonds (28% for halogens), where RPBE erred by 5%, and its shifts of levels were off by 38%. Both missed our marks."], "members": [{"member": "bare Nb(110), at 9.8 per nm²", "note": "Back bonds broken in the cell: 5. Added atoms that lie beneath a neighbour: 0. Atoms other than H, N, O, S and halogens that lie over 1.2 Å from the starting places that they best match: 1 Nb (up to 5.3 Å; 1 lifted by over 1.5 Å, and at most 2.3). New bonds among the surface's own atoms: 2 Nb–Nb.", "r²SCAN+rVV10": -2.2, "RPBE": -1.36, "rev-vdW-DF2": -1.96}, {"member": "bare W(110), at 10.6 per nm²", "note": "Back bonds broken in the cell: 5. Added atoms that lie beneath a neighbour: 0. Atoms other than H, N, O, S and halogens that lie over 1.2 Å from the starting places that they best match: 1 W (up to 4.3 Å; 1 lifted by over 1.5 Å, and at most 2.3). New bonds among the surface's own atoms: 2 W–W. Of the added I, 3 pairs lie only 3.21 to 3.33 Å apart, against 2.67 in I₂(g). That is beyond our limit for a bond, and they may be partly bonded or only crowded.", "r²SCAN+rVV10": -1.46, "RPBE": -0.72, "rev-vdW-DF2": -1.34}], "agreement": {"margin": 0.03, "all methods": {"on_each_member's_sign": {"agree": 2, "disagree": 0}, "on_each_pair's_order": {"agree": 1, "disagree": 0}}, "RPBE against r²SCAN+rVV10": {"on_each_member's_sign": {"agree": 2, "disagree": 0}, "on_each_pair's_order": {"agree": 1, "disagree": 0}, "mean_difference": 0.79, "mean_absolute_difference_as_percent_of_the_mean_size": 43.2, "mean_absolute_difference_in_changes_between_members_as_percent_of_their_mean_size": 13.5}, "rev-vdW-DF2 against r²SCAN+rVV10": {"on_each_member's_sign": {"agree": 2, "disagree": 0}, "on_each_pair's_order": {"agree": 1, "disagree": 0}, "mean_difference": 0.18, "mean_absolute_difference_as_percent_of_the_mean_size": 9.8, "mean_absolute_difference_in_changes_between_members_as_percent_of_their_mean_size": 16.2}}}, {"quantity": "the change of the work function, in eV", "methods_and_checks": ["r²SCAN+rVV10, on the lowest structures that a search on learned potentials and DFT's relaxations found. A mean or a change counts from the starting surface. RPBE and rev-vdW-DF2 are single points on the r²SCAN+rVV10 structures and lattice, and of those only rev-vdW-DF2 has dispersion. The cell keeps the untreated lattice, so a modified layer can be strained. Energies have no zero-point, thermal or spin–orbit terms, and none is a barrier. Against measurements, r²SCAN+rVV10 overbound atoms on metals by a mean 12% of their bonds (28% for halogens), where RPBE erred by 5%, and its shifts of levels were off by 38%. Both missed our marks. A rebuilt layer's shift of levels depends on the structure that its search ended in, which all the methods share. In 76 such layers a second search moved it by a mean 22% (0.24 eV) in r²SCAN+rVV10, and by up to 2 eV, with a change of sign. It moved 78 plain overlayers' shifts by a mean 4%, and seven of those by 0.05 to 0.5 eV."], "members": [{"member": "bare Nb(110), at 9.8 per nm²", "r²SCAN+rVV10": 0.48, "RPBE": 0.5, "rev-vdW-DF2": 0.45}, {"member": "bare W(110), at 10.6 per nm²", "r²SCAN+rVV10": 0.48, "RPBE": 0.46, "rev-vdW-DF2": 0.37}], "agreement": {"margin": 0.03, "all methods": {"on_each_member's_sign": {"agree": 2, "disagree": 0}, "on_each_pair's_order": {"agree": 0, "disagree": 0, "too_close_to_tell": 1}}, "RPBE against r²SCAN+rVV10": {"on_each_member's_sign": {"agree": 2, "disagree": 0}, "on_each_pair's_order": {"agree": 0, "disagree": 0, "too_close_to_tell": 1}, "mean_difference": 0.0, "mean_absolute_difference_as_percent_of_the_mean_size": 4.2, "mean_absolute_difference_in_changes_between_members_as_percent_of_their_mean_size": null}, "rev-vdW-DF2 against r²SCAN+rVV10": {"on_each_member's_sign": {"agree": 2, "disagree": 0}, "on_each_pair's_order": {"agree": 0, "disagree": 0, "too_close_to_tell": 1}, "mean_difference": -0.07, "mean_absolute_difference_as_percent_of_the_mean_size": 14.6, "mean_absolute_difference_in_changes_between_members_as_percent_of_their_mean_size": null}}}]}